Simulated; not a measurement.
{"formula": "LaAg2Zn3", "space_group": "Cmcm", "property": "Bader charges", "method": {"name": "r²SCAN, with Bader's analysis of the density", "program": "our DFT code", "known_error": "In our tests on over 100 crystals, our DFT code's and VASP's mean charges of an element differed by 0.01 e in the median, and by about 0.3 e at most, in perchlorates, where our DFT code's match a calculation with all the electrons."}, "notes": ["Sites are numbered by element in the order of the structure's list, and are given only where an element's atoms differ by 0.05 e or more.", "A Bader charge is not an oxidation state: in a salt it's usually smaller, and in an alloy it also counts how the atoms share the space.", "Our own script averages the atoms' charges, and gives any maximum of the density on a bond between two like atoms of a non-metal or metalloid to those atoms.", "Electrons between the atoms, as in an electride, count as an atom's unless the density has a maximum there."], "values": {"mean_charges_e": {"La": 1.49, "Ag": -0.56, "Zn": -0.12}, "charges_of_unlike_sites_e": {"Zn1": -0.07, "Zn2": -0.15}, "mean_basin_volumes_Å3": {"La": 24.5, "Ag": 20.8, "Zn": 17.2}}, "structure": {"cell": {"a": 9.914, "b": 8.476, "c": 5.61}, "sites": [["La", "4c", 0, 0.178, 0.25], ["Ag", "8e", 0.2795, 0, 0], ["Zn", "4c", 0, 0.5602, 0.25], ["Zn", "8g", 0.1665, 0.7792, 0.25]], "relaxed_in": "r²SCAN", "starting_structure": "a calculated one from the Alexandria database"}, "ground_state": {"method": "r²SCAN", "program": "our DFT code", "energy_above_hull_meV_per_atom": 59, "magnetic_order": "none"}, "notes_on_the_results": {"notes": ["The remaining notes are on the crystal's structure and ground state.", "The crystal lies 59 meV per atom above another structure of this formula, one from OQMD in space group P6/mmm."]}, "run_times": {"this_property": ["Our DFT code, r²SCAN single point with Bader charges (12 atoms, 360 k-points): 93 s on 4 vCPUs (Intel Xeon)."]}}